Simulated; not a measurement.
{"formula": "B2O3", "space_group": "Cmc2_1", "property": "elastic stiffness", "method": {"name": "r²SCAN, from the stresses under strains of about 1% with the atoms relaxed, at 0 K", "program": "dft", "known_error": "In our tests of r²SCAN on semiconductors and insulators without moments, the bulk modulus was typically 6% from the measured one (167 crystals), and the shear modulus 4%, mostly too high (57)."}, "notes": ["The constants are the independent ones, in Voigt's notation, with x along a and y in the plane of a and b.", "The first three moduli are a polycrystal's, as Hill's means of Reuss's and Voigt's bounds, and they give the sound speeds and the Debye temperature. The hydrostatic bulk modulus is a single crystal's, in the limit of zero pressure. The minimum conductivity is Cahill's estimate of what vibrations alone would carry in the same solid fully disordered, at high temperature, and isn't the crystal's.", "An elastically stable crystal can still have unstable vibrations.", "The remaining notes are on the crystal's structure and ground state.", "The measured crystal that matches it was made under high pressure, and may be only metastable at normal pressure.", "A real form can lie above another if it is made at high pressure or temperature. DFT can also misrank two forms, as r²SCAN puts rutile above anatase, and hcp Co above bcc.", "The gap in r²SCAN is typically 20 to 30% too narrow, by our tests."], "caution": "The crystal's structure or ground state is in some doubt; see the notes after the results.", "values": {"bulk_modulus_GPa": 174, "shear_modulus_GPa": 171, "young_modulus_GPa": 386, "poisson_ratio": 0.13, "elastically_stable": true, "elastic_constants_GPa": {"C11": 494, "C12": 40.3, "C13": 48.6, "C22": 328, "C23": 41.7, "C33": 515, "C44": 186, "C55": 137, "C66": 147}, "density_g_per_cm3": 3.1, "hydrostatic_bulk_modulus_GPa": 170, "bulk_modulus_bounds_GPa": [170, 178], "shear_modulus_bounds_GPa": [167, 174], "universal_anisotropy_index": 0.25, "bulk_over_shear_modulus": 1.02, "young_moduli_along_x_y_z_GPa": [485, 322, 506], "linear_compressibilities_along_x_y_z_per_TPa": [1.65, 2.64, 1.57], "longitudinal_sound_speed_km_per_s": 11.4, "transverse_sound_speed_km_per_s": 7.42, "mean_sound_speed_km_per_s": 8.13, "debye_temperature_K": 1240, "minimum_lattice_thermal_conductivity_W_per_m_K": 3.8}, "measured": ["The measured bulk modulus is 169 GPa, at 300 K, by x-ray diffraction under pressure, on a powder (Cherednichenko et al., arXiv:1609.03422, 2016).", "A bulk modulus that is fitted to volumes under pressure depends on how fast the fit lets it rise with pressure, and can be off by several per cent. At room temperature it also tends to lie below its value at 0 K.", "Measured on B2O3 (amorphous): Debye temperature 276 K (from elastic constants).", "Measured on B2O3 (amorphous): Debye temperature 259 K (from elastic constants, sound velocities).", "Measured on B2O3 (amorphous): Debye temperature 271 K (from elastic constants, low-temperature limit).", "Measured on B2O3 (amorphous): Poisson's ratio 0.29 (298 K).", "Measured on B2O3 (amorphous): Poisson's ratio 0.273 (glass).", "Measured on B2O3 (amorphous): Poisson's ratio 0.26 (293 K).", "Measured on B2O3 (amorphous): Young's modulus 17 GPa.", "Measured on B2O3 (amorphous): Young's modulus 17.4 GPa (293 K).", "Measured: bulk modulus 169.9 GPa (XRD equation of state).", "Measured: bulk modulus 169 GPa (powder, synchrotron X-ray diffraction in a diamond anvil cell).", "Measured: density 3.11 g/cm³ (B2O3-II).", "Measured on B2O3 (amorphous, glass): longitudinal speed of sound 3.6 km/s (ultrasonic).", "Measured on B2O3 (amorphous): longitudinal speed of sound 3.47 km/s (290 K).", "Measured on B2O3 (amorphous, glass): shear modulus 6.55 GPa (298 K).", "Measured on B2O3 (amorphous): shear modulus 7 GPa.", "Measured on B2O3 (amorphous, glass): transverse speed of sound 1.933 km/s (ultrasonic)."], "structure": {"cell": {"a": 7.809, "b": 4.617, "c": 4.132}, "sites": [["B", "8b", 0.1651, 0.1591, 0], ["O", "4a", 0, 0.2453, 0.9325], ["O", "8b", 0.2091, 0.1304, 0.3505]], "relaxed_in": "r²SCAN", "starting_structure": "a measured one from the Crystallography Open Database"}, "ground_state": {"method": "r²SCAN", "program": "dft", "energy_above_hull_meV_per_atom": 11, "magnetic_order": "none"}, "notes_on_the_results": {"notes": ["The remaining notes are on the crystal's structure and ground state.", "The crystal lies 11 meV per atom above another structure of this formula, a measured one (COD 1510796) in space group P3_121."]}, "run_times": {"this_property": ["r²SCAN relaxation in a fixed cell for the elastic constants, 6 runs (10 atoms, 240 k-points): from 6 s to 10 s (both of those: 5 steps) on 16 vCPUs (AMD EPYC), summing to 44 s.", "r²SCAN relaxation in a fixed cell for the elastic constants (10 atoms, 240 k-points, 1 step): 8 s on 4 vCPUs (AMD EPYC).", "Together these used 12 vCPU-minutes."]}}